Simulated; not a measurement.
{"formula": "Rb4Au2BiP", "space_group": "Amm2", "property": "Mössbauer parameters", "of": {"nucleus": "197Au"}, "method": {"name": "r²SCAN+rVV10", "program": "dft", "known_error": "Those of linear gold(I) were 11 to 38% too small, and those of square-planar gold(III) up to 1.9 mm/s off, most of all where the measured one is near zero."}, "notes": ["Spin–orbit coupling is left out, which can move the gradients at and beside Au and Bi. In our tests it moved some heavy elements' by next to nothing, and Bi's in Bi₂Se₃ by over half.", "The line was fitted to shifts from −1.47 to +2.45 mm/s, so one outside that range may be further off.", "The remaining notes are on the crystal's structure and ground state.", "With spin–orbit coupling a gap in r²SCAN+rVV10 is usually too narrow, so it needn't be nearer the real one than the gap without."], "caution": "The crystal's structure or ground state is in some doubt; see the notes after the results.", "structure": {"cell": {"a": 6.752, "b": 10.652, "c": 7.685}, "sites": [["Rb", "4d", 0, 0.1626, 0], ["Rb", "4e", 0.5, 0.1752, 0.328], ["Au", "4c", 0.2767, 0, 0.6936], ["Bi", "2a", 0, 0, 0.4313], ["P", "2b", 0.5, 0, 0.9335]], "relaxed_in": "r²SCAN+rVV10", "starting_structure": "a calculated one from the Open Quantum Materials Database"}, "values": {"sites": {"Au": {"isomer_shift_mm_per_s": null, "quadrupole_splitting_mm_per_s": -5.42, "Vzz_1e21_V_per_m2": -51.1, "asymmetry": 0.05, "Vzz_axis": "towards a neighbouring P"}}}, "ground_state": {"method": "r²SCAN+rVV10", "program": "dft", "energy_above_hull_meV_per_atom": 16, "magnetic_order": "none"}, "notes_on_the_results": {"notes": ["The parameters are for atoms at rest. Velocities are for the γ ray of 77.3 keV. The splitting has the sign of eQVzz, for the ground level's tabulated quadrupole moment Q of +547 mb (Stone, IAEA, INDC(NDS)-0833, 2021).", "At Au the isomer shift comes out as +4.02 mm/s.", "By Löwdin's projections in the DFT code, Au's d orbitals hold 9.76 electrons, and dxy + dx²−y² − (dxz + dyz)/2 − dz² is +0.17, with z along the axis of Vzz. These counts move charge from anions to cations, so they compare only between sites with like neighbours, and to about 0.03 electron. A positive imbalance makes Vzz more positive, but uneven p orbitals, which aren't counted, often outweigh it.", "The isomer shift is against a source in Pt, from the density at the nucleus by a straight line that is fitted to the measured shifts of 12 sites. It misses those by nearly a fifth of their range, so the shift isn't given as a value.", "The remaining notes are on the crystal's structure and ground state.", "Spin–orbit coupling narrows the gap in r²SCAN+rVV10 little, if at all. In our tests on such compounds of Pb, Bi or Po, that gap was typically 20 to 30% narrower than HSE06's, which may itself be too wide."]}, "run_times": {"this_property": ["r²SCAN+rVV10 single point with electric field gradients (8 atoms, 144 k-points): 60 s on 4 vCPUs (Intel Xeon).", "r²SCAN+rVV10 single point (8 atoms, 144 k-points): 36 s on 4 vCPUs (Intel Xeon).", "Together these used 6.4 vCPU-minutes."]}}